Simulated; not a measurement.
{"conductor": "CoSi2 (fluorite)", "boundary": "Σ11 (113)[1-10] symmetric tilt boundary", "disorientation_deg": 50.5, "guest": "B in place of Si", "series": ["The resistance that guests add to the Σ11 (113)[1-10] symmetric tilt boundary of CoSi2 (fluorite)", "The resistance that B adds to conductors' grain boundaries"], "method": "Landauer transmission at zero bias between two semi-infinite perfect crystals, from plane-wave PAW DFT in our DFT code, in r²SCAN, PBEsol and LAK (the meta-GGA of Lebeda, Aschebrock and Kümmel), all on one structure. The junction's potential comes from a slab of 181 atoms, with about 15 Å or more of each crystal, k-points that span 38 Å or more, a Gaussian smearing of 0.1 eV and no search for lower electronic states. Each crystal's potential comes from a bulk run of its own. The plane waves fade out smoothly around 510 eV in r²SCAN, 390 eV in PBEsol and 570 eV in LAK. The conductance per area, G, is averaged over the electrons' energies at 300 K, with the atoms at rest, and is summed over 436 inequivalent k-points in r²SCAN, which the program refined. With G₁ and G₂ the perfect crystals' ballistic conductances, the specific resistance is 1/G − (1/G₁ + 1/G₂)/2, a formula that takes the arriving electrons' directions to be randomised. 1 fΩ m² is 10⁻¹⁵ Ω m². Those sizes and methods are of the cell with 2.13 guests per nm². The clean boundary has the same cutoffs, in its own repeat.", "structure_found_by": "The clean boundary is flat, ordered and at 0 K. 2,272 trials on interatomic potentials, ranked by the learned potential PET-MAD, proposed its forms, at the crystal's own composition. r²SCAN relaxed the best in a periodic bicrystal, whose boundaries are about 12 Å apart, and this is the lowest that ended soundly, or the simplest that ties with it. It was then set between two perfect crystals at r²SCAN's lattice, which were held at the offset of that bicrystal's grains, and r²SCAN relaxed the 18 Å between them again, in a slab with about 7 Å or more of each. At 1.07 guests per nm², a learned potential proposed the guest's sites, r²SCAN relaxed 12 of them, and the lowest sound one was taken. Each denser cell starts from that site in a smaller repeat, with no new search, so it needn't be the lowest form at its coverage, and whether it would form wasn't calculated. Every cell was relaxed as a bicrystal with guests at one of its two boundaries, whose grains could part and slide, and then between perfect crystals as the clean one was. The guests are an ordered array, and not a random one. The dilute guest had no moment over 0.1 μB, so no cell has spin.", "tests": "On 15 ordered grain boundaries in 11 conductors, 25 Å of each crystal in the slab changed the resistance by at most 0.5%. Relaxing a region about 10 Å thicker around each of those boundaries changed its resistance by at most 2%. As a second code, SIESTA with TBtrans repeated 200 of our smaller ordered boundaries in PBEsol, on the same structures and by the same formula. Of those, 95 had a guest, and 183 were drawn at random. It gave no result on 2 more. Our DFT code's whole resistance differed from SIESTA's by a median 1.3%, and by at most 20%. In seven null tests, in which the guest was the host's own atom in a shaken supercell, the resistance came within 1.5% of the clean boundary's, and our margin for a real change is twice that. Without the refined run, what the guests add in the main method moved by a median 0.2% of the clean boundary's resistance, and by at most 3%, in 51 cells of 19 cases. A null test at copper's coherent twin was then 3.6% off, so without that run the margin is 7% at a boundary that reflects under a tenth.", "lab_check": "We found no usable measurement of what a known amount of an impurity adds to a boundary's resistance. On elemental metals' clean boundaries this method missed its lab check, as in earlier studies, since real polycrystals resisted up to several times as much.", "the_dilute_site": {"about": "In r²SCAN, PBEsol and RPBE, on r²SCAN's structures, scaled to each method's lattice, at a fixed length and at 0 K. A negative energy favours the boundary over the guest's lowest such site in the bulk. In 20 tests, twice the area moved such an energy by about 0.04 eV on average (3 to 6% of the mean size), and by 0.2 eV at most. The lab check above isn't of these energies.", "sort": "in place of Si", "distance_from_the_boundary's_plane_A": 1.13, "segregation_energy_eV": {"r²SCAN": -1.25, "PBEsol": -1.24, "RPBE": -1.06}}, "by_coverage": [{"guests_per_nm2": 1.07, "guests'_spacing_along_their_rows_and_between_those_A": [8.4, 11.1], "doubts": ["Some of these results are doubtful; see the notes after them."], "results": {"r²SCAN": {"specific_resistance_fOhm_m2": 1.8, "conductance_per_fOhm_m2": 0.3276, "perfect_crystal's_ballistic_conductance_per_fOhm_m2": 0.802, "percent_of_channels_reflected": 59.1, "program's_estimate_of_the_k_sum's_error_in_the_conductance_percent": 0.5}, "PBEsol": {"specific_resistance_fOhm_m2": 1.72, "conductance_per_fOhm_m2": 0.3386, "perfect_crystal's_ballistic_conductance_per_fOhm_m2": 0.811, "percent_of_channels_reflected": 58.2, "program's_estimate_of_the_k_sum's_error_in_the_conductance_percent": 0.6}, "LAK": {"specific_resistance_fOhm_m2": 1.87, "conductance_per_fOhm_m2": 0.32, "perfect_crystal's_ballistic_conductance_per_fOhm_m2": 0.795, "percent_of_channels_reflected": 59.7, "program's_estimate_of_the_k_sum's_error_in_the_conductance_percent": 0.5}}, "clean_boundary's_specific_resistance_fOhm_m2": {"r²SCAN": 1.99, "PBEsol": 1.87, "LAK": 2.06}, "added_resistance_fOhm_m2": {"r²SCAN": -0.18, "PBEsol": -0.15, "LAK": -0.2}, "added_as_percent_of_the_clean": {"r²SCAN": -9, "PBEsol": -8, "LAK": -10}, "agreement": "All 3 methods with a value have it lower the resistance, by 8% to 10%.", "in_r²SCAN": {"guest's_neighbours_within_1.25_times_its_shortest_bonds_A": {"Si": [2.05, 2.36, 2.47, 2.52], "Co": [2.1, 2.11, 2.37, 2.54]}, "widening_over_the_clean_boundary_A": -0.05, "grains'_slide_from_the_start_A": 0.01, "largest_change_in_a_distance_under_3.5_A_from_the_start_A": 0.02, "guest's_Bader_charge_e": "left out, as the program doubted its basins"}, "notes_on_the_results": {"doubts": ["In r²SCAN and PBEsol and LAK this cell or the clean one lacks the second, refined self-consistent run, so their difference is less sure."]}}, {"guests_per_nm2": 2.13, "guests'_spacing_along_their_rows_and_between_those_A": [6.5, 7.2], "doubts": ["Some of these results are doubtful; see the notes after them."], "results": {"r²SCAN": {"specific_resistance_fOhm_m2": 1.67, "conductance_per_fOhm_m2": 0.3433, "perfect_crystal's_ballistic_conductance_per_fOhm_m2": 0.802, "percent_of_channels_reflected": 57.2, "program's_estimate_of_the_k_sum's_error_in_the_conductance_percent": 0.6}, "PBEsol": {"specific_resistance_fOhm_m2": 1.6, "conductance_per_fOhm_m2": 0.3528, "perfect_crystal's_ballistic_conductance_per_fOhm_m2": 0.81, "percent_of_channels_reflected": 56.4, "program's_estimate_of_the_k_sum's_error_in_the_conductance_percent": 0.6}, "LAK": {"specific_resistance_fOhm_m2": 1.72, "conductance_per_fOhm_m2": 0.3364, "perfect_crystal's_ballistic_conductance_per_fOhm_m2": 0.796, "percent_of_channels_reflected": 57.7, "program's_estimate_of_the_k_sum's_error_in_the_conductance_percent": 0.5}}, "clean_boundary's_specific_resistance_fOhm_m2": {"r²SCAN": 1.99, "PBEsol": 1.87, "LAK": 2.06}, "added_resistance_fOhm_m2": {"r²SCAN": -0.32, "PBEsol": -0.27, "LAK": -0.35}, "added_as_percent_of_the_clean": {"r²SCAN": -16, "PBEsol": -15, "LAK": -17}, "agreement": "All 3 methods with a value have it lower the resistance, by 15% to 17%.", "in_r²SCAN": {"guest's_neighbours_within_1.25_times_its_shortest_bonds_A": {"Si": [2.04, 2.42, 2.47, 2.54, 2.58], "Co": [2.1, 2.1, 2.29]}, "widening_over_the_clean_boundary_A": -0.11, "grains'_slide_from_the_start_A": 0.03, "largest_change_in_a_distance_under_3.5_A_from_the_start_A": 0.09, "guest's_Bader_charge_e": "left out, as the program doubted its basins"}, "notes_on_the_results": {"doubts": ["In r²SCAN and PBEsol and LAK this cell or the clean one lacks the second, refined self-consistent run, so their difference is less sure."]}}], "the_boundary": {"about": "In r²SCAN, for the clean boundary in the periodic bicrystal. A bond joins unlike atoms within 2.88 Å. An atom is disturbed if its neighbours lie, as a root mean square, over a tenth of the shortest bond from their places in either grain.", "lattice_constants_A": [5.316, 5.316, 5.316], "energy_J_m2": 1.024, "excess_volume_A3_per_A2": 0.06, "repeat's_area_A2": 46.9, "the_boundary's_plane_is": "no mirror or glide plane", "disturbed_atoms_per_nm2": 44.8, "net_bonds_missing_per_nm2": -2.1, "shortest_distances_A": {"bicrystal": {"Co–Co": 2.54, "Co–Si": 2.19, "Si–Si": 2.24}, "bulk": {"Co–Co": 3.76, "Co–Si": 2.3, "Si–Si": 2.66}}}, "structure_at_2.13_guests_per_nm2": {"guest's_place_among_the_atoms_between_counted_from_0": 32, "repeat_in_the_plane_A": [[7.5173, 0.0, 0.0], [1.8793, 6.233, 0.0]], "lower_crystal": {"fills_the_heights_below_A": 2.797, "vectors_A": [[-3.7587, 0.0, 0.0], [1.8793, -6.233, 0.0], [1.8793, -2.8332, 1.6027]], "atoms_A": [["Co", 5.638, 0.635, 0.393], ["Si", 5.638, 1.769, 2.396], ["Si", 5.638, 4.035, 6.403]]}, "atoms_between_A": [["Si", 7.516, 3.469, 3.204], ["Si", 3.759, 3.466, 3.201], ["Co", 3.761, 1.195, 3.592], ["Co", 7.514, 1.198, 3.593], ["Si", 1.877, 5.165, 4.005], ["Si", 5.64, 5.162, 4.007], ["Si", 1.878, 0.618, 4.768], ["Si", 5.638, 0.634, 4.795], ["Co", 7.519, 4.605, 5.225], ["Co", 3.757, 4.596, 5.216], ["Si", 3.767, 2.329, 5.59], ["Si", 7.508, 2.335, 5.588], ["Si", 5.638, 4.048, 6.427], ["Si", 1.88, 4.041, 6.431], ["Co", 1.877, 1.74, 6.751], ["Co", 5.638, 1.758, 6.804], ["Si", 3.753, 5.72, 7.216], ["Si", 7.531, 5.724, 7.235], ["Si", 3.747, 1.187, 7.968], ["Si", 7.527, 1.186, 7.971], ["Co", 5.635, 5.187, 8.482], ["Co", 1.894, 5.177, 8.496], ["Si", 1.883, 2.835, 8.704], ["Si", 5.635, 2.909, 8.754], ["Si", 3.846, 4.6, 9.688], ["Si", 7.437, 4.674, 9.701], ["Co", 7.586, 2.35, 9.997], ["Co", 3.675, 2.28, 10.015], ["Si", 0.111, 0.122, 10.481], ["Si", 3.679, 0.002, 10.568], ["Co", 1.879, 4.023, 10.736], ["Si", 5.644, 1.693, 10.89], ["B", 1.861, 1.736, 10.913], ["Co", 7.6, 5.666, 11.957], ["Co", 3.701, 5.572, 11.992], ["Si", 3.639, 3.225, 12.056], ["Si", 7.638, 3.27, 12.058], ["Si", 1.868, 1.519, 12.944], ["Si", 5.653, 1.529, 13.115], ["Si", 5.629, 6.062, 13.375], ["Si", 1.897, 6.12, 13.49], ["Co", 3.737, 2.14, 14.012], ["Co", 7.543, 2.209, 14.032], ["Si", 7.518, 4.502, 14.278], ["Si", 3.76, 4.457, 14.283], ["Si", 5.631, 2.773, 15.25], ["Si", 1.892, 2.755, 15.248], ["Co", 5.636, 5.046, 15.45], ["Co", 1.884, 5.04, 15.482], ["Si", 7.525, 1.06, 16.017], ["Si", 3.756, 1.052, 16.025], ["Si", 7.513, 5.598, 16.739], ["Si", 3.766, 5.594, 16.743], ["Co", 5.639, 1.627, 17.21], ["Co", 1.882, 1.62, 17.223], ["Si", 5.641, 3.926, 17.541], ["Si", 1.881, 3.917, 17.543], ["Si", 7.518, 2.211, 18.393], ["Si", 3.762, 2.209, 18.394], ["Co", 3.763, 4.477, 18.754], ["Co", 7.518, 4.48, 18.754], ["Si", 5.641, 0.504, 19.201], ["Si", 1.881, 0.5, 19.209], ["Si", 5.64, 5.044, 19.971], ["Si", 1.882, 5.044, 19.968], ["Co", 7.519, 1.078, 20.392], ["Co", 3.762, 1.077, 20.392], ["Si", 3.761, 3.35, 20.779], ["Si", 7.519, 3.351, 20.776]], "upper_crystal": {"fills_the_heights_above_A": 21.184, "vectors_A": [[3.7587, 0.0, 0.0], [-1.8793, 6.233, 0.0], [-1.8793, 2.8332, 1.6027]], "atoms_A": [["Co", 7.52, 5.62, 12.369], ["Si", 7.52, 4.486, 14.373], ["Si", 7.52, 2.22, 18.379]]}}, "run_times": ["r²SCAN relaxation between two leads, in our DFT code (121 atoms): 16 s on one H200.", "r²SCAN relaxation of a bicrystal and its third vector, in our DFT code, 2 runs (90 to 180 atoms): 140 to 466 s each on 32 vCPUs (Intel Xeon).", "r²SCAN relaxation of a bicrystal and its third vector, in our DFT code, 2 runs (90 to 180 atoms): 11 to 14 s each on one H200.", "r²SCAN relaxation between two leads, in our DFT code, 2 runs (121 to 242 atoms): 352 to 366 s each on 32 vCPUs (AMD EPYC, Intel Xeon).", "r²SCAN transmission in our DFT code (362 atoms): 393 s on one H100.", "PBEsol transmission in our DFT code (362 atoms): 318 s on one H100.", "LAK transmission in our DFT code (362 atoms): 453 s on one H100.", "r²SCAN transmission in our DFT code, 2 runs (181 atoms): 1,387 to 2,534 s each on 32 vCPUs (AMD EPYC, Intel Xeon).", "PBEsol transmission in our DFT code, 2 runs (181 atoms): 941 to 5,811 s each on 32 vCPUs (AMD EPYC, Intel Xeon).", "LAK transmission in our DFT code, 2 runs (181 atoms): 1,553 to 3,809 s each on 32 vCPUs (AMD EPYC)."]}